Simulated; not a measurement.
{"formula": "Mn2Co2Ni2InGa", "space_group": "P-4m2", "property": "plasma frequency and Fermi velocity", "method": {"name": "r²SCAN", "program": "The DFT code and BoltzTraP2 26.3.1", "known_error": "In our tests on 28 metals, its plasma frequencies missed the measured ones by 13% in the median and were mostly too high, most of all in the magnets Fe and FeSn, at 1.7 and 2.6 times the measured."}, "notes": ["BoltzTraP2 interpolated the bands from 189 irreducible k-points. The sums over the Fermi surface are at 300 K, without spin–orbit coupling. The plasma frequency is Drude's, unscreened. All electrons are taken to have one mean free path λ, which isn't calculated. Correlations that make electrons heavier are left out.", "These are the figures of the magnetic order that is given, and can change much with that order.", "The remaining notes are on the crystal's structure and ground state.", "r²SCAN puts the magnetic metals Cr, Fe and Co too low in energy beside many of their compounds, so one that has been made can seem unstable, most of all where that element is among its competing phases.", "r²SCAN can give a metal moments that are too large, or that the real one lacks, and can choose the wrong order."], "structure": {"cell": {"a": 4.138, "c": 5.929}, "sites": [["Mn", "1a", 0, 0, 0], ["Mn", "1c", 0.5, 0.5, 0.5], ["Co", "2g", 0, 0.5, 0.2655], ["Ni", "2g", 0, 0.5, 0.7345], ["In", "1b", 0.5, 0.5, 0], ["Ga", "1d", 0, 0, 0.5]], "relaxed_in": "r²SCAN", "starting_structure": "a calculated one from the Open Quantum Materials Database"}, "values": {"plasma_frequency_eV": 5.26, "rms_fermi_velocity_1e5_m_per_s": 6.89, "resistivity_times_mean_free_path_1e-16_ohm_m2": 13.3, "lowest_plasma_frequency_eV": 5.25, "highest_plasma_frequency_eV": 5.27, "resistivity_times_mean_free_path_along_best_axis_1e-16_ohm_m2": 13.1, "resistivity_times_mean_free_path_along_worst_axis_1e-16_ohm_m2": 13.8, "spin_polarisation_of_current_percent": 88}, "ground_state": {"method": "r²SCAN", "program": "dft", "energy_above_hull_meV_per_atom": 41, "magnetic_order": "ferromagnetic"}, "notes_on_the_results": {"notes": ["The plasma frequency is 5.27 eV in the ab plane and 5.25 along c, with a root mean square of 5.26.", "The resistivity times λ is 13.1 × 10⁻¹⁶ Ω m² in the ab plane and 13.8 along c, with a harmonic mean of 13.3.", "The mean plasma frequency is 5.11 eV for the majority spin and 1.28 eV for the minority spin, which add in squares. In these sums the two spins have 0.21 and 0.08 states per eV and atom, with root-mean-square velocities of 7.83 and 3.22 × 10⁵ m/s. With one relaxation time, the current's spin polarisation is 88%, in favour of the majority spin."]}, "run_times": {"this_property": ["r²SCAN single point with band energies, 3 runs (8 atoms, 864 k-points, spin-polarised): from 17 s (bands at 84 k-points) to 32 s (bands at 320 k-points) on 16 vCPUs (AMD EPYC), summing to 72 s.", "BoltzTraP2, band interpolation and Boltzmann transport, 2 runs (8 atoms): 13 s (10 bands, 189 irreducible k-points) and 15 s (9 bands, 84 irreducible k-points) on 4 vCPUs (AMD EPYC).", "Together these used 21 vCPU-minutes."]}}